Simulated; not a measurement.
{"formula": "CoFeTa4O12", "space_group": "Cmmm", "property": "Bader charges", "method": {"name": "r²SCAN+U (U = 2.3 eV on Co and 2.5 eV on Fe), with Bader's analysis of the density", "program": "our DFT code", "known_error": "In our tests on over 100 crystals, our DFT code's and VASP's mean charges of an element differed by 0.01 e in the median, and by about 0.3 e at most, in perchlorates, where our DFT code's match a calculation with all the electrons."}, "notes": ["A Bader charge is not an oxidation state: in a salt it's usually smaller, and in an alloy it also counts how the atoms share the space.", "Our own script averages the atoms' charges, and gives any maximum of the density on a bond between two like atoms of a non-metal or metalloid to those atoms.", "The values leave out spin–orbit coupling.", "The remaining notes are on the crystal's structure and ground state.", "In our tests on oxides, the gap in r²SCAN with a U missed measured ones by 0.5 eV on average, and was about as often too wide as too narrow.", "r²SCAN+U can choose the wrong magnetic order, or give one to a crystal that really has none."], "structure": {"cell": {"a": 6.718, "b": 6.745, "c": 9.182}, "sites": [["Co", "2a", 0, 0, 0], ["Fe", "2c", 0.5, 0, 0.5], ["Ta", "4k", 0, 0, 0.3302], ["Ta", "4l", 0, 0.5, 0.1685], ["O", "4h", 0.1889, 0, 0.5], ["O", "4i", 0, 0.3119, 0], ["O", "8n", 0, 0.2932, 0.32], ["O", "8o", 0.2046, 0, 0.1769]], "relaxed_in": "r²SCAN+U (U = 2.3 eV on Co and 2.5 eV on Fe)", "starting_structure": "a calculated one from the Materials Project"}, "values": {"mean_charges_e": {"Co": 1.47, "Fe": 1.54, "Ta": 3.06, "O": -1.27}, "mean_basin_volumes_Å3": {"Co": 9.3, "Fe": 9.5, "Ta": 9.0, "O": 12.8}}, "ground_state": {"method": "r²SCAN+U", "program": "our DFT code", "energy_above_hull_meV_per_atom": 0, "magnetic_order": "antiferromagnetic"}, "run_times": {"this_property": ["Our DFT code, r²SCAN+U single point with Bader charges (36 atoms, 96 k-points, spin-polarised): 75 s on 16 vCPUs (AMD EPYC)."]}}